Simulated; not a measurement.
{"material": "amorphous SiO₂/largely crystalline HfO₂ with an oxide layer of Ge, at 10.9×10¹⁴ cations/cm²", "family": "thinner and thicker dipole layers between amorphous silica and largely crystalline hafnia", "design": {"dopant": "Ge", "codopant": null, "share": 50, "cations": 12}, "added_cations_1e14_per_cm2": {"Ge": 10.88}, "method": "Learned potentials made this structure. NEP89 quenched the two films, and PET-MAD relaxed them, and then, with every mass set to 25 u, melted the middle of the stack at 5000 K, held it at 3200 K for 4.5 ps, cooled it to 1400 K in 9 ps and then to 100 K, and relaxed it. r²SCAN at 500 eV (PAW, Γ point, dipole correction) then relaxed it for up to 12 steps, towards 0.12 eV/Å. Atoms tagged 0 stayed where the potentials put them, and those tagged 2 moved as one body. The undoped stacks' and crystalline oxides' values were calculated beforehand in the DFT code, with the same PAW files. A threshold shift is the vacuum step of a blank, which is the same stack with a layer of HfO₂, less this stack's. The blank's layer has as many cations as this one. What HSE06 adds to the blank is taken from a blank with eight. No cell was tested for whether bonds still join the silica to the hafnia.", "check_against_measurements": "At this dose the method failed its check. With La, Al and Y, mean shifts from the blank were 0.37 V off, where predicting no shift gives 0.29, though the three came out in the measured order. From the stack with no layer, which wasn't the check's zero, they were 0.20 V off. The measured values were interpolated or scaled from other doses, and the other elements and quantities are unchecked at this one. No measured shift was compared for Ge.", "limits": "There is no silicon channel, gate metal or fixed charge, and the layer was put at the interface by hand. The potentials have no explicit long-range electrostatics. PET-MAD's energies favour large dipoles more than r²SCAN's do, so it probably exaggerates differences between layers. The slab's free faces can set its gap. The melt's height is fixed by an assumed volume for each oxide, which the added thickness mostly repeats.", "note": "This is one small glass. Its step scatters from glass to glass by 0.6 to 1.2 V, depending on the layer, so only the mean of many is a prediction. A state's shares are as the DFT code divides it among the atoms, and another division would give other shares.", "zero_of_the_shifts": "The blank only adds HfO₂ to HfO₂, which should shift nothing, yet its vacuum step lies 0.41 ± 0.05 V from that of the stack with no layer, for an unknown cause. So the zero of these shifts is unsure by about that much, and those from the blank were mostly more negative than the measured ones. This layer's mean shift is negative from the blank and positive from the stack with no layer, so the calculation doesn't show which way it moves a threshold.", "threshold_shift_of_all_cells_V": {"mean": -0.323, "standard_error": 0.074, "cells": 127, "mean_from_the_stack_with_no_layer": 0.088}, "r2SCAN": {"vacuum_step_hafnia_less_silica_eV": 0.776, "slab_gap_eV": 1.773, "highest_filled_state_shares": {"O": 0.94, "Si": 0.0, "Hf": 0.01, "Ge": 0.05}, "lowest_empty_state_shares": {"O": 0.6, "Si": 0.14, "Hf": 0.0, "Ge": 0.26}, "threshold_shift_V": -2.302, "largest_force_left_eV_per_angstrom": 0.096, "dopants": {"Ge": {"effective_coordination_number": 4.07, "oxygen_bond_angstrom": 1.765, "share_of_its_oxygens_on_Si": 0.32, "share_of_its_oxygens_on_Hf": 0.45}}, "Si_O_Si_bridges": 41, "oxygens_on_one_Si": 14, "O_O_bonds": 0}, "structure_from_the_learned_potentials": {"cell_angstrom": [10.5, 10.5, 31.0], "elements": "O O Si Si O O O O O Si O O O Si Si Si O O Si O Si O O Si O Si O Si O O O O O O O Si Si O Si O Si Si Si O O O Si Si O Si O O O O Si O O Si O O O O O O Si O O O O O Si O Hf O O O O Hf Hf Hf O O O O O Hf O Hf O Hf O O O O Hf Hf O O Hf O O O Hf Hf Hf O O O O Hf O O Hf O O Hf Hf O O O O O O O O Hf O Hf O O O O Hf O O O Hf Hf O Hf O O Hf O O O O O Ge O O Ge Ge Ge Ge O O O Ge Ge Ge O Ge O O O Ge Ge O O O O O O O Ge O O O O", "tags": "010111000101001111101011001110110110000000100001010000011011101101010011221212221111212121112222121211121222112221121122122111121112122122211212111111111111111111111111111111111111", "positions_angstrom": [[4.548, 9.423, 6.533], [9.794, 3.431, 9.643], [1.286, 8.733, 9.142], [0.551, 2.458, 10.037], [4.966, 2.436, 12.687], [3.262, 1.025, 10.883], [8.358, 1.677, 8.704], [8.595, 7.397, 7.997], [8.01, 4.345, 7.809], [4.849, 7.316, 10.087], [7.079, 8.586, 6.044], [0.534, 1.239, 11.116], [4.397, 6.359, 8.92], [4.321, 5.8, 7.424], [5.348, 6.672, 12.405], [2.052, 2.521, 14.666], [8.578, 8.739, 10.1], [1.554, 2.537, 13.11], [9.906, 6.4, 12.294], [0.946, 1.65, 8.686], [9.362, 7.37, 9.481], [2.76, 8.645, 8.455], [5.86, 1.276, 9.926], [4.487, 3.876, 12.148], [8.089, 6.135, 5.818], [7.242, 4.876, 6.464], [5.474, 5.103, 12.637], [4.342, 1.946, 10.036], [6.789, 9.66, 12.117], [6.336, 0.711, 5.562], [5.474, 8.767, 9.709], [4.031, 7.101, 11.474], [6.229, 2.314, 7.601], [5.628, 7.765, 13.542], [3.051, 4.52, 12.559], [0.662, 1.818, 7.075], [0.393, 9.435, 6.468], [3.767, 2.085, 8.536], [6.037, 2.273, 6.003], [2.039, 2.406, 6.499], [8.977, 3.139, 8.273], [6.831, 1.205, 8.602], [1.86, 0.307, 11.378], [0.237, 0.528, 6.169], [6.647, 10.227, 7.981], [4.456, 2.57, 5.863], [3.451, 2.866, 7.118], [8.911, 9.888, 15.227], [1.895, 8.942, 6.026], [1.551, 3.967, 12.258], [9.952, 2.892, 6.99], [6.951, 3.549, 5.492], [3.434, 4.455, 7.4], [9.718, 8.455, 5.874], [8.378, 7.651, 6.41], [4.497, 3.499, 10.561], [1.567, 3.538, 10.686], [3.227, 8.516, 6.881], [8.607, 0.788, 15.9], [0.347, 5.04, 12.51], [1.962, 10.161, 12.872], [3.613, 6.975, 6.554], [3.083, 5.284, 19.11], [6.362, 6.958, 11.029], [6.135, 9.835, 6.483], [9.235, 6.345, 10.749], [0.512, 7.299, 9.319], [6.6, 2.323, 14.753], [0.296, 9.447, 8.081], [5.799, 5.492, 6.858], [6.258, 9.294, 13.631], [1.559, 9.484, 10.494], [1.47, 0.147, 23.978], [5.305, 8.901, 23.499], [6.231, 7.169, 21.895], [0.102, 0.151, 25.451], [1.177, 6.811, 21.814], [9.307, 1.897, 25.079], [1.47, 7.147, 23.977], [9.307, 8.896, 25.081], [0.442, 2.438, 19.618], [10.092, 6.02, 15.539], [4.014, 0.01, 21.631], [3.925, 3.9, 21.403], [5.35, 7.15, 25.457], [6.901, 5.034, 17.664], [8.162, 0.147, 25.507], [5.16, 5.6, 21.208], [2.582, 1.897, 23.695], [9.894, 5.629, 21.545], [5.213, 10.432, 14.082], [10.483, 3.813, 17.275], [0.103, 7.15, 25.452], [8.162, 3.648, 25.506], [4.054, 8.896, 25.082], [6.719, 7.147, 23.983], [7.01, 5.639, 15.693], [0.055, 5.403, 23.494], [2.582, 10.457, 20.142], [7.83, 1.898, 23.695], [0.671, 4.96, 19.808], [9.134, 10.449, 21.87], [8.334, 6.911, 15.337], [1.47, 3.647, 23.978], [5.236, 8.875, 21.21], [8.161, 7.146, 25.508], [5.35, 0.149, 25.456], [7.831, 5.398, 23.694], [9.342, 8.722, 16.263], [4.934, 1.942, 21.386], [7.833, 8.897, 23.695], [5.351, 3.649, 25.458], [4.054, 5.397, 25.084], [1.087, 7.541, 17.857], [1.239, 3.421, 21.877], [4.055, 1.896, 25.084], [9.552, 8.052, 18.241], [6.494, 0.358, 21.806], [0.056, 8.902, 23.495], [5.304, 5.402, 23.5], [6.094, 2.372, 19.835], [0.102, 3.649, 25.45], [2.91, 3.648, 25.506], [3.828, 7.18, 20.811], [9.084, 3.648, 21.579], [10.217, 1.816, 21.481], [8.475, 1.623, 20.194], [6.719, 0.146, 23.984], [10.13, 7.086, 19.898], [6.481, 3.733, 21.862], [6.818, 9.15, 20.033], [2.91, 0.147, 25.506], [1.891, 6.883, 19.888], [0.055, 1.902, 23.493], [2.583, 8.898, 23.691], [1.177, 0.344, 21.7], [9.306, 5.397, 25.08], [6.718, 3.648, 23.983], [5.304, 1.903, 23.5], [2.344, 3.567, 20.196], [3.675, 8.322, 16.898], [2.909, 7.147, 25.505], [10.222, 8.74, 21.377], [2.582, 5.398, 23.693], [4.206, 0.671, 16.92], [0.417, 7.698, 12.444], [1.49, 8.788, 20.232], [7.578, 9.092, 14.566], [5.1, 1.691, 14.266], [6.353, 9.249, 17.094], [10.003, 9.926, 14.034], [10.398, 4.342, 15.622], [10.087, 3.81, 18.914], [2.618, 1.38, 17.185], [2.215, 7.54, 16.474], [2.661, 3.115, 17.787], [2.624, 5.837, 16.355], [3.675, 2.47, 14.914], [7.858, 10.437, 20.58], [3.428, 4.718, 17.434], [8.015, 2.433, 15.737], [1.831, 0.363, 18.317], [6.973, 8.718, 10.696], [1.51, 3.98, 15.095], [8.434, 4.344, 19.323], [1.656, 8.201, 14.96], [7.545, 3.188, 20.508], [4.777, 9.559, 17.564], [4.243, 9.49, 19.305], [3.308, 1.858, 20.074], [9.007, 7.26, 22.043], [5.06, 4.522, 17.083], [1.569, 1.386, 15.72], [6.107, 5.383, 19.532], [8.292, 6.678, 17.628], [0.896, 8.945, 13.596], [9.25, 3.292, 14.813], [8.68, 6.598, 13.322], [9.288, 9.544, 19.574], [7.688, 3.226, 17.211]]}, "structure_after_r2SCAN": {"cell_angstrom": [10.5, 10.5, 31.0], "elements": "O O Si Si O O O O O Si O O O Si Si Si O O Si O Si O O Si O Si O Si O O O O O O O Si Si O Si O Si Si Si O O O Si Si O Si O O O O Si O O Si O O O O O O Si O O O O O Si O Hf O O O O Hf Hf Hf O O O O O Hf O Hf O Hf O O O O Hf Hf O O Hf O O O Hf Hf Hf O O O O Hf O O Hf O O Hf Hf O O O O O O O O Hf O Hf O O O O Hf O O O Hf Hf O Hf O O Hf O O O O O Ge O O Ge Ge Ge Ge O O O Ge Ge Ge O Ge O O O Ge Ge O O O O O O O Ge O O O O", "tags": "010111000101001111101011001110110110000000100001010000011011101101010011221212221111212121112222121211121222112221121122122111121112122122211212111111111111111111111111111111111111", "positions_angstrom": [[4.548, 9.423, 6.533], [9.798, 3.428, 9.633], [1.286, 8.733, 9.142], [0.55, 2.456, 10.045], [4.929, 2.397, 12.689], [3.242, 1.02, 10.874], [8.358, 1.677, 8.704], [8.595, 7.397, 7.997], [8.01, 4.345, 7.809], [4.878, 7.285, 10.107], [7.079, 8.586, 6.044], [0.513, 1.233, 11.111], [4.397, 6.359, 8.92], [4.321, 5.8, 7.424], [5.358, 6.635, 12.434], [2.044, 2.516, 14.668], [8.589, 8.726, 10.113], [1.568, 2.524, 13.098], [9.891, 6.389, 12.301], [0.946, 1.65, 8.686], [9.364, 7.36, 9.494], [2.76, 8.645, 8.455], [5.851, 1.274, 9.915], [4.479, 3.848, 12.165], [8.089, 6.135, 5.818], [7.242, 4.876, 6.464], [5.478, 5.067, 12.65], [4.333, 1.939, 10.047], [6.766, 9.636, 12.133], [6.336, 0.711, 5.562], [5.517, 8.72, 9.708], [4.051, 7.068, 11.484], [6.229, 2.314, 7.601], [5.635, 7.738, 13.557], [3.049, 4.521, 12.548], [0.662, 1.818, 7.075], [0.393, 9.435, 6.468], [3.767, 2.085, 8.536], [6.037, 2.273, 6.003], [2.039, 2.406, 6.499], [8.977, 3.139, 8.273], [6.831, 1.205, 8.602], [1.842, 0.305, 11.39], [0.237, 0.528, 6.169], [6.647, 10.227, 7.981], [4.456, 2.57, 5.863], [3.451, 2.866, 7.118], [8.912, 9.867, 15.247], [1.895, 8.942, 6.026], [1.548, 3.963, 12.267], [9.952, 2.892, 6.99], [6.951, 3.549, 5.492], [3.434, 4.455, 7.4], [9.718, 8.455, 5.874], [8.378, 7.651, 6.41], [4.5, 3.488, 10.569], [1.567, 3.531, 10.688], [3.227, 8.516, 6.881], [8.628, 0.778, 15.902], [0.339, 5.031, 12.495], [1.939, 10.136, 12.865], [3.613, 6.975, 6.554], [3.062, 5.268, 19.104], [6.377, 6.92, 11.048], [6.135, 9.835, 6.483], [9.226, 6.321, 10.738], [0.512, 7.299, 9.319], [6.638, 2.219, 14.656], [0.296, 9.447, 8.081], [5.799, 5.492, 6.858], [6.239, 9.28, 13.663], [1.544, 9.498, 10.481], [1.462, 0.139, 23.986], [5.296, 8.893, 23.507], [6.221, 7.162, 21.889], [0.093, 0.142, 25.459], [1.181, 6.803, 21.813], [9.299, 1.888, 25.086], [1.461, 7.139, 23.985], [9.299, 8.887, 25.089], [0.442, 2.404, 19.63], [10.064, 5.986, 15.549], [4.006, -0.026, 21.613], [3.921, 3.897, 21.41], [5.342, 7.142, 25.465], [6.879, 5.005, 17.676], [8.153, 0.138, 25.515], [5.173, 5.584, 21.225], [2.574, 1.889, 23.702], [9.906, 5.62, 21.564], [5.164, 10.404, 14.06], [10.449, 3.73, 17.276], [0.094, 7.142, 25.46], [8.153, 3.639, 25.513], [4.046, 8.887, 25.09], [6.71, 7.139, 23.991], [7.008, 5.598, 15.682], [0.046, 5.394, 23.502], [2.572, 10.442, 20.14], [7.822, 1.889, 23.703], [0.656, 4.947, 19.799], [9.116, 10.432, 21.886], [8.308, 6.897, 15.382], [1.461, 3.639, 23.986], [5.231, 8.852, 21.197], [8.153, 7.138, 25.516], [5.342, 0.141, 25.464], [7.822, 5.39, 23.702], [9.339, 8.71, 16.282], [4.927, 1.922, 21.394], [7.824, 8.888, 23.703], [5.342, 3.641, 25.465], [4.045, 5.388, 25.091], [1.068, 7.543, 17.849], [1.22, 3.423, 21.882], [4.046, 1.888, 25.092], [9.529, 8.03, 18.274], [6.488, 0.354, 21.802], [0.047, 8.893, 23.503], [5.296, 5.394, 23.508], [6.071, 2.364, 19.836], [0.093, 3.64, 25.458], [2.901, 3.64, 25.513], [3.826, 7.16, 20.801], [9.077, 3.649, 21.55], [10.199, 1.803, 21.498], [8.46, 1.609, 20.2], [6.711, 0.138, 23.992], [10.117, 7.072, 19.903], [6.479, 3.727, 21.857], [6.799, 9.16, 20.008], [2.901, 0.138, 25.514], [1.896, 6.886, 19.901], [0.046, 1.894, 23.5], [2.575, 8.889, 23.699], [1.165, 0.337, 21.694], [9.298, 5.389, 25.088], [6.71, 3.639, 23.991], [5.295, 1.894, 23.507], [2.341, 3.557, 20.224], [3.642, 8.322, 16.837], [2.9, 7.138, 25.512], [10.213, 8.73, 21.397], [2.574, 5.389, 23.701], [4.209, 0.652, 16.866], [0.395, 7.696, 12.405], [1.468, 8.78, 20.216], [7.58, 9.101, 14.557], [5.073, 1.662, 14.288], [6.31, 9.182, 16.987], [9.998, 9.893, 14.04], [10.37, 4.309, 15.646], [10.09, 3.775, 18.933], [2.625, 1.359, 17.175], [2.186, 7.514, 16.471], [2.662, 3.085, 17.769], [2.59, 5.811, 16.359], [3.672, 2.505, 14.901], [7.85, 10.429, 20.585], [3.402, 4.7, 17.44], [7.997, 2.406, 15.716], [1.831, 0.35, 18.301], [6.992, 8.682, 10.74], [1.472, 3.967, 15.072], [8.415, 4.275, 19.261], [1.656, 8.111, 14.905], [7.534, 3.174, 20.495], [4.767, 9.527, 17.531], [4.22, 9.464, 19.263], [3.288, 1.847, 20.101], [9.001, 7.247, 22.046], [5.033, 4.535, 17.071], [1.584, 1.358, 15.696], [6.098, 5.373, 19.526], [8.273, 6.654, 17.615], [0.876, 8.912, 13.594], [9.224, 3.281, 14.802], [8.671, 6.597, 13.322], [9.272, 9.531, 19.584], [7.599, 3.178, 17.172]]}, "run_times": ["melt and quench of 2 cells with the learned potential PET-MAD, 64 runs (180 atoms): 3,212 to 9,440 s each on 4 vCPUs (AMD EPYC, Intel Xeon).", "r²SCAN relaxation, 128 runs (180 atoms): 86 to 940 s each on 16 vCPUs (AMD EPYC, Intel Xeon).", "HSE06 single point, 4 runs (180 atoms): 495 to 1,134 s each on 16 vCPUs (AMD EPYC)."]}